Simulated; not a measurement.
{"formula": "Si3N4", "space_group": "P31c", "property": "a dopant's or impurity's charge states, levels and formation energy", "of": {"defect": "Sc on Si's site", "site": ["Si", "6c", 0.082, 0.5124, 0]}, "series": ["Guests on Si's site in Si3N4 (P31c)", "Sc on Si's site in different crystals"], "results": {"r²SCAN": {"method": {"name": "r²SCAN supercell at one k-point, searched from several starting structures in PBEsol, corrected for its size, and set against HSE06's band edges, with the energies of the states that are stable or nearly so from a larger supercell of 168 atoms", "program": "VASP 6.6.1 for the supercells and the alignment of the band edges, and our DFT code for the host's permittivities, gap in HSE06 and competing phases, with our own scripts for the search, the relaxations and the size correction", "known_error": "As it's run here, 23 levels of single acceptors were 0.20 eV from measured ones on average, or 48% of their mean depth, and mostly too deep. It gave no value for 1 more, which may be the harder ones. The tests of the method as it's run here weren't blind: the calculation, and our rules for which values count, were refined after results on those cases had been seen, though nothing was fitted to them. With earlier builds and no larger supercell, a blind test missed our pass mark on 15 acceptors, whose depths were 0.20 eV from measured ones on average (75% of the mean depth), and mostly too large. Formation energies were checked only for 8 interstitial 3d metals in Si, and were 0.43 eV (16%) from measured ones on average, and mostly too low.", "formation_energies": "They are VASP's, all lowered by 0.13 eV, which is our DFT code's difference from it on single points at a charge of −1, each with its own elements. That is because VASP's PAW files here are lighter."}, "values": {"host_band_gap_in_HSE06_eV": 6.13, "stable_charges": [1, -1], "further_charges_may_be_stable": true, "transition_levels": [{"charges": "+1/-1", "above_valence_band_eV": 0.91, "below_conduction_band_eV": 5.23}], "formation_energy_with_fermi_level_at_valence_band_top_eV": {"+1": 2.9, "-1": 4.71}, "formation_energy_with_fermi_level_in_mid_gap_eV": 1.65, "growth_for_these_energies": {"favours_the_defect": "most", "chemical_potentials_from_elements_at_0_K_eV": {"Sc": -3.33, "Si": -1.6}, "in_equilibrium_with": ["N₂ gas at 1000 K and 1 bar", "solid ScN from the Materials Project"]}}, "bader_charges": {"method": "Bader's partition of r²SCAN's density in our DFT code, on VASP's structures and spins, in units of e. They are usually much smaller than formal charges.", "doubt": "For this defect, or for many in silicon, our DFT code warned of the partition, or left some electrons in basins without a nucleus. So all these charges may be far off.", "by_the_cell's_charge": {"+1": {"guest": 1.97, "atom_that_it_replaces": 3.21, "nearest_neighbours": [{"element": "N", "count": 4, "mean_charge": -2.29, "in_the_perfect_crystal": -2.41}]}, "−1": {"guest": 1.92, "atom_that_it_replaces": 3.21, "nearest_neighbours": [{"element": "N", "count": 4, "mean_charge": -2.28, "in_the_perfect_crystal": -2.41}]}, "−3": {"guest": 1.91, "atom_that_it_replaces": 3.21, "nearest_neighbours": [{"element": "N", "count": 4, "mean_charge": -2.27, "in_the_perfect_crystal": -2.41}]}}}, "second_code": {"method": "Our DFT code repeated the stable states in r²SCAN as single points on VASP's structures and spins, with its own PAW files and its own energies of the elements. It then searched each for a lower electronic state, with the spin free and the atoms held. The structures, the band edges, any change in a larger supercell and any hydrogen-like estimate are taken from the first calculation, so those aren't checked.", "levels_above_valence_band": {"(+1/−1)": {"VASP_eV": 0.91, "dft_eV": 0.89, "difference_as_percent_of_the_gap": -0.3}}, "formation_energy_from_the_elements_in_mid_gap": {"VASP_eV": 0.04, "dft_eV": -0.09}, "search_by_charge": {"+1": "It found no state more than 0.05 eV lower.", "−1": "It found no state more than 0.05 eV lower.", "−3": "It found no state more than 0.05 eV lower."}}}, "HSE06": {"method": {"name": "HSE06 supercell at one k-point, with the atoms relaxed from where r²SCAN left them after a search in PBEsol, and corrected for its size, with r²SCAN's changes of energy in a larger supercell of 168 atoms", "program": "Our DFT code, after the semilocal runs in VASP 6.6.1, with our own scripts for the search, the relaxations and the size correction", "known_error": "As it's run here, 22 levels of single acceptors were 0.12 eV from measured ones on average, or 29% of their mean depth. It gave no value for 2 more, which may be the harder ones. The tests of the method as it's run here weren't blind: the calculation, and our rules for which values count, were refined after results on those cases had been seen, though nothing was fitted to them."}, "values": {"host_band_gap_eV": 6.13, "stable_charges": null, "transition_levels": [{"charges": "+1/-1", "above_valence_band_eV": 0.89, "below_conduction_band_eV": 5.24}, {"charges": "-1/-3", "above_valence_band_eV": null, "below_conduction_band_eV": null}]}}, "DD-RSH-CAM": {"method": {"name": "DD-RSH-CAM supercell at one k-point, with the atoms relaxed from where r²SCAN left them after a search in PBEsol, and corrected for its size, with r²SCAN's changes of energy in a larger supercell of 168 atoms", "program": "Our DFT code, after the semilocal runs in VASP 6.6.1, with our own scripts for the search, the relaxations and the size correction", "known_error": "As it's run here, 20 levels of single acceptors were 0.53 eV from measured ones on average, or 122% of their mean depth, and mostly too deep. We count that as a miss. It gave no value for 4 more, which may be the harder ones. The tests of the method as it's run here weren't blind: the calculation, and our rules for which values count, were refined after results on those cases had been seen, though nothing was fitted to them."}, "values": {"host_band_gap_eV": 7.26, "stable_charges": null, "transition_levels": [{"charges": "+1/-1", "above_valence_band_eV": 1.49, "below_conduction_band_eV": 5.77}, {"charges": "-1/-3", "above_valence_band_eV": null, "below_conduction_band_eV": null}, {"charges": "-3/-5", "above_valence_band_eV": null, "below_conduction_band_eV": null}]}}}, "formation_energy_from_the_elements_in_mid_gap": {"about": "The guest comes from its element at 0 K, and any atom that it replaces returns to its own, so no compound limits their chemical potentials. The Fermi level is in the middle of HSE06's gap, and each method has its own lowest charge there. The elements have r²SCAN's structures and magnetic orders in each method, but for weak moments and moves worth under 0.05 eV, and any change that r²SCAN found in a larger supercell is added in each. Unless it's noted otherwise, the r²SCAN and rev-vdW-DF2 values are VASP's, shifted by our DFT code's difference from it on single points in r²SCAN. The HSE06 value comes from the same code and supercells as its levels, with no dispersion forces. The rev-vdW-DF2 value comes from single points in VASP on r²SCAN's structures and spins, at each charge within 0.5 eV of the lowest in r²SCAN. HSE06's and rev-vdW-DF2's formation energies haven't been checked against measurements. HSE06's value rests on elemental Sc, and a hybrid is poorly suited to a metal with partly filled d bands.", "r²SCAN": {"program": "VASP, shifted towards our DFT code", "charge": -1, "energy_eV": -0.09}, "HSE06": {"program": "our DFT code", "charge": -1, "energy_eV": -0.18, "by_charge_with_fermi_level_at_valence_band_top_eV": {"+1": 1.11, "−1": 2.89}}, "rev-vdW-DF2": {"program": "VASP, shifted towards our DFT code", "charge": -1, "energy_eV": -0.05}, "agreement": {"on_the_sign": "too near zero to tell", "spread_eV": 0.13, "spread_as_percent_of_the_mean_size": 122}}, "explaining_quantities": {"about": "These are for the first supercell, and the charges that came out stable, except those whose energy is only an estimate. Each functional relaxes from the last one's structure, and stops once it's predicted to gain under 8 meV more (16 in r²SCAN, after its first step), so distances may be a few hundredths of an Å off its own minimum, or still the last one's. One k-point can split bonds that should be equal, by as much as 6% for a soft centre in a narrow gap, and so a splitting of that size doesn't show a real distortion. A guest's move off its site may be false too. Orbitals are Kohn–Sham ones at the supercell's one k-point, which misses the band edges, and count from that functional's own valence-band top with no correction for the cell's charge, so they aren't transition levels. The nearest atoms needn't all be bonded.", "host_band_edges_on_r²SCAN's_structure_with_the_mean_potentials_aligned": {"r²SCAN": {"valence_band_top_eV": 0.0, "conduction_band_bottom_eV": 5.33}, "HSE06": {"valence_band_top_eV": -0.71, "conduction_band_bottom_eV": 5.42}}, "host_static_permittivity_in_r²SCAN_principal_values": [7.6, 7.8, 7.8], "r²SCAN": {"moments_and_shares": "within VASP's atomic spheres", "nearest_atoms_of_the_replaced_atom_Å": {"N": [1.73, 1.74, 1.74, 1.75]}, "by_charge": {"+1": {"nearest_atoms_Å": {"N": [2.02, 2.04, 2.29, 2.4, 2.51]}, "guest_off_its_site_Å": 1.67, "largest_move_of_a_host_atom_Å": 0.93, "the_cell's_moment_μB": 0, "highest_filled_orbital": {"eV": -0.06, "percent_on_the_guest": 0}, "lowest_empty_orbital": {"eV": 3.64, "percent_on_the_guest": 90}}, "-1": {"nearest_atoms_Å": {"N": [1.98, 2.01, 2.03, 2.03]}, "guest_off_its_site_Å": 0.14, "largest_move_of_a_host_atom_Å": 0.36, "the_cell's_moment_μB": 0, "highest_filled_orbital": {"eV": 0.01, "percent_on_the_guest": 1}, "lowest_empty_orbital": {"eV": 5.19, "percent_on_the_guest": 76}}, "-3": {"is_settled": false, "nearest_atoms_Å": {"N": [1.99, 2.02, 2.03, 2.07]}, "guest_off_its_site_Å": 0.16, "largest_move_of_a_host_atom_Å": 0.84, "the_cell's_moment_μB": 0, "highest_filled_orbital": {"eV": 2.41, "percent_on_the_guest": 0}, "lowest_empty_orbital": {"eV": 5.27, "percent_on_the_guest": 74}}}}, "HSE06": {"moments_and_shares": "Hirshfeld's and Voronoi's, in our DFT code", "nearest_atoms_of_the_replaced_atom_Å": {"N": [1.73, 1.74, 1.74, 1.75]}, "by_charge": {"+1": {"is_settled": false, "nearest_atoms_Å": {"N": [2.0, 2.01, 2.28, 2.39, 2.49]}, "guest_off_its_site_Å": 1.66, "largest_move_of_a_host_atom_Å": 0.94, "the_cell's_moment_μB": 0, "highest_filled_orbital": {"eV": -0.08, "percent_on_the_guest": 0}, "lowest_empty_orbital": {"eV": 4.84, "percent_on_the_guest": 63}}, "-1": {"is_settled": false, "nearest_atoms_Å": {"N": [1.97, 1.99, 2.01, 2.02]}, "guest_off_its_site_Å": 0.14, "largest_move_of_a_host_atom_Å": 0.35, "the_cell's_moment_μB": 0, "highest_filled_orbital": {"eV": 0.0, "percent_on_the_guest": 1}, "lowest_empty_orbital": {"eV": 6.24, "percent_on_the_guest": 30}}, "-3": {"is_settled": false, "nearest_atoms_Å": {"N": [1.98, 2.01, 2.01, 2.05]}, "guest_off_its_site_Å": 0.15, "largest_move_of_a_host_atom_Å": 0.87, "the_cell's_moment_μB": 0, "highest_filled_orbital": {"eV": 2.46, "percent_on_the_guest": 0}, "lowest_empty_orbital": {"eV": 6.29, "percent_on_the_guest": 27}}}}, "DD-RSH-CAM": {"moments_and_shares": "Hirshfeld's and Voronoi's, in our DFT code", "nearest_atoms_of_the_replaced_atom_Å": {"N": [1.73, 1.74, 1.74, 1.75]}, "by_charge": {"+1": {"is_settled": false, "nearest_atoms_Å": {"N": [2.0, 2.01, 2.28, 2.4]}, "guest_off_its_site_Å": 1.64, "largest_move_of_a_host_atom_Å": 0.95, "the_cell's_moment_μB": 0, "highest_filled_orbital": {"eV": -0.08, "percent_on_the_guest": 0}, "lowest_empty_orbital": {"eV": 6.17, "percent_on_the_guest": 58}}, "-1": {"is_settled": false, "nearest_atoms_Å": {"N": [1.98, 1.98, 2.02, 2.02]}, "guest_off_its_site_Å": 0.14, "largest_move_of_a_host_atom_Å": 0.35, "the_cell's_moment_μB": 0, "highest_filled_orbital": {"eV": 0.0, "percent_on_the_guest": 1}, "lowest_empty_orbital": {"eV": 7.45, "percent_on_the_guest": 16}}, "-3": {"is_settled": false, "nearest_atoms_Å": {"N": [1.98, 2.01, 2.01, 2.05]}, "guest_off_its_site_Å": 0.15, "largest_move_of_a_host_atom_Å": 0.88, "the_cell's_moment_μB": 0, "highest_filled_orbital": {"eV": 2.63, "percent_on_the_guest": 0}, "lowest_empty_orbital": {"eV": 7.47, "percent_on_the_guest": 11}}, "-5": {"is_settled": false, "nearest_atoms_Å": {"N": [1.99, 1.99, 2.02, 2.1]}, "guest_off_its_site_Å": 0.25, "largest_move_of_a_host_atom_Å": 1.03, "the_cell's_moment_μB": 0, "highest_filled_orbital": {"eV": 3.26, "percent_on_the_guest": 1}, "lowest_empty_orbital": {"percent_on_the_guest": 15}}}}}, "structure": {"host": {"relaxed_in": "r²SCAN", "relaxed_by": "our DFT code", "cell": {"a": 7.753, "c": 5.62}, "sites": [["Si", "6c", 0.082, 0.5124, 0], ["Si", "6c", 0.0863, 0.8328, 0.2922], ["N", "2a", 0, 0, 0.2929], ["N", "2b", "1/3", "2/3", 0.9444], ["N", "6c", 0.0034, 0.6852, 0.0387], ["N", "6c", 0.0456, 0.3902, 0.2727]], "starting_structure": "a calculated one from the Materials Project"}, "defect_in_r²SCAN": {"supercell_vectors_Å": [[3.876, -6.714, 5.62], [-7.753, 0.0, 5.62], [-3.876, -6.714, -5.62]], "the_16_nearest_atoms_from_the_guest_by_charge_Å": {"+1": [["N", 1.01, -0.39, -1.7], ["N", 1.51, -0.04, 1.36], ["N", 0.33, 2.26, -0.17], ["N", -1.08, -0.34, 2.12], ["N", 0.27, -2.49, -0.07], ["Si", 0.5, 0.32, 2.65], ["Si", 1.13, -2.08, -1.57], ["N", -2.15, 1.42, -1.51], ["Si", -0.76, 2.51, -1.53], ["Si", 0.46, 0.3, -3.16], ["Si", 0.14, 3.05, 1.42], ["Si", 3.01, -0.82, 1.32], ["N", 0.1, 2.0, 2.76], ["Si", -1.36, -3.13, -0.29], ["N", -2.11, -2.23, -1.57], ["N", -2.75, 1.81, 1.22]], "-1": [["N", -0.41, -1.26, -1.48], ["N", 1.47, 1.31, -0.38], ["N", 0.13, -0.86, 1.84], ["N", -1.49, 1.34, 0.31], ["N", 2.37, -1.17, 0.27], ["Si", 1.58, -1.67, 1.77], ["Si", 2.88, 0.5, 0.05], ["Si", -2.31, 1.68, -1.1], ["Si", -1.06, -0.51, -2.83], ["Si", 1.09, 2.88, 0.07], ["Si", -1.31, 2.26, 1.7], ["N", -1.4, 1.19, -2.52], ["Si", -0.38, -2.89, -1.18], ["Si", -1.04, -0.45, 2.95], ["N", 0.23, 3.06, 1.58], ["Si", 2.55, -2.22, -1.1]], "-3, not settled": [["N", -0.21, -1.35, -1.45], ["N", -1.44, 1.4, 0.23], ["N", 1.59, 1.23, -0.31], ["N", 0.29, -0.86, 1.86], ["N", 2.57, -1.25, 0.33], ["N", -1.1, 1.1, -2.48], ["Si", -0.89, -0.6, -2.77], ["Si", -1.22, 2.2, 1.67], ["Si", 3.0, 0.43, 0.11], ["Si", 1.73, -1.73, 1.8], ["Si", 1.22, 2.8, 0.12], ["Si", -0.89, -0.5, 2.97], ["Si", -0.24, -2.98, -1.07], ["Si", -2.37, 1.71, -1.31], ["N", 0.35, 2.98, 1.63], ["N", -1.27, 1.2, 3.11]]}}}, "notes": {"on all the methods": ["Charges from +1 to −5 were calculated, in a supercell of 84 atoms whose images lie 9.6 Å apart. There, at one mean-value k-point, away from Γ, VASP relaxed 124 defect structures with PBEsol, and then, with r²SCAN, the best at each charge that the defect held. A relaxation stops, often at its first step in the second functional, once it is predicted to gain under 4 meV more in the first or 8 meV in the second (16 after its first step), and that gain is counted. One that runs out of steps may have up to 50 meV left. The size correction (after Kumagai and Oba) uses a static permittivity of 7.6 to 7.8 by axis. Of the structures in PBEsol, 52 began from random distortions on the reported site, at charges of +1, −1, −2, −3 and −4, and eleven of these came to no usable end. Where PBEsol left other forms near the best there, the lowest few were relaxed in r²SCAN too. Last, four in PBEsol began from the best structure of a nearby charge. That stage found no clearly lower state that is counted. Since the first supercell's size can decide between close structures, two more of them, at a charge of −3, were relaxed in r²SCAN in a larger one too. So were three that came of relaxing a winner's structure at a nearby charge in the first supercell, at charges of −2, −4 and −5. For the charge −3 such a structure lies 0.41 eV (7% of HSE06's gap) below the earlier choice there, and 0.07 eV below it in the first supercell. It takes that one's place in both cells. For the charge −5 such a structure lies 0.73 eV (12% of HSE06's gap) below the earlier choice there, and 0.43 eV below it in the first supercell. It began from a structure that had won at −3, and takes the earlier one's place in both cells. A structure that was replaced didn't go on to the hybrids, in which it could be the lower. Each of two sites of Si had its own search through the charges. The numbers here are for the site Si1, on which the defect costs least in r²SCAN, to within 0.05 eV, at a charge of +1.", "The levels on the other site are only for information, and are from r²SCAN's energies in the first supercell, counted from HSE06's valence-band top. On Si2 it costs 0.31 eV more in mid-gap, and has (0/−1) at 1.11 eV; (−1/−2) at 6.07 eV.", "This Sc has no valence electron left to give once the defect's charge is −1, so at +1 the further holes are on the host's atoms.", "Only the nearest neighbours are listed, so longer bonds may be left out.", "An element's sites are numbered in the order in which the structure lists them.", "Every value leaves out spin–orbit coupling, which in r²SCAN hardly changes the host's gap.", "The host was relaxed with its symmetry kept. On a coarser k-mesh that both codes took, VASP's gap with the supercell's PAW files differs from our DFT code's in HSE06 by +0.006 eV (+0.1%), and in DD-RSH-CAM by +0.043 eV (+0.6%). The conduction-band bottom is set by our DFT code's gap, so depths below it from VASP's cells would change by as much against VASP's own.", "DD-RSH-CAM's share of exact exchange comes from the electronic permittivity in r²SCAN, and wasn't made self-consistent. Fitted to the screening in the random-phase approximation on r²SCAN's bands, its inverse range is 1.46 Å⁻¹.", "The search can still miss a lower structure. In 91 settled defects of a random sample, twelve further random starting structures at each charge that they held lowered the least energy at some Fermi level by over 0.1 eV in 11, in r²SCAN's first supercell. The median of those falls was 0.4 eV (17% of the gap), and the largest 1.9 eV. Counting unstable charges too, 27 of 424 states fell by over 0.1 eV. This record's values include no such further random structures.", "To scale any error here, 0.1 eV is 1.6% of this crystal's gap in HSE06. The tests and other runs of ours that the methods' notes cite mostly used earlier builds of the programs."], "on r²SCAN": ["Aligned by the mean electrostatic potential, HSE06's valence-band top lies 0.71 eV below r²SCAN's, and its conduction-band bottom 0.09 eV above r²SCAN's, whose gap is 5.33 eV with the supercell's settings. Unless it is said below, a deep level stays put while those edges move, so its depth changes by that edge's shift.", "With r²SCAN, VASP also relaxed the states that are stable or nearly so in a larger supercell, of 168 atoms whose images lie 13.4 Å apart, and corrected them likewise. That changed their energies by +0.09 eV at +1, +0.04 eV at 0, 0.00 eV at 0 with the hole trapped, −0.04 eV at −1, −0.07 eV at −2, −0.28 eV at −3 and −0.37 eV at −5. The results include those changes, while the structures and the relaxation that follows a capture are the first cell's. Any other charge takes the change of the nearest one that was repeated without a trapped carrier, or of that one's earlier structure where the larger cell chose another. Counting from the valence-band top, and with the structures that the larger cell chose, the first cell alone gave (+1/−1) at 0.97 eV; (−1/−3) at 6.06 eV. Not all of that is settled. A still larger cell might move (−1/−3) by up to as much again, either way.", "The level (+1/−1) takes more than one electron at once, but there the charge 0 lies 0.09 eV higher with its hole self-trapped (and its self-interaction taken out), so near that a negative U isn't shown.", "At a charge of −1, it has 4 N at 1.98 to 2.03 Å, where Si had 4 N at 1.74 Å. At a charge of +1, it has 4 N at 2.02 to 2.40 Å, where Si had 4 N at 1.74 Å (of which 1 N is now 4.29 Å away), and lies 1.7 Å off the site, and one N atom has moved 0.9 Å away from the defect's site, and two N have formed a bond of 1.51 Å. At a charge of −3, it has 4 N at 1.99 to 2.07 Å, where Si had 4 N at 1.74 Å, and one Si atom has moved 0.8 Å away from the defect's site.", "At a charge of −5 it or the atoms near it can rearrange, but the best such structure that was found misses being stable by 0.42 eV where it comes nearest: it has 4 N at 1.99 to 2.10 Å, where Si had 4 N at 1.74 Å, and lies 0.3 Å off the site, and one Si atom has moved 1.0 Å away from the defect's site.", "The following capture's numbers are only for information, and aren't settled, since one of its two states is never stable. At a charge of 0 the defect can capture an electron from the conduction-band bottom, which frees 5.31 eV. The atoms then move, by 0.9 amu^½ Å in mass-weighted distance, and give 0.68 eV to phonons, so the emission peaks at 4.63 eV. Of that relaxation, 0.23 eV is the correction for the cell's size, mostly for the ions' polarisation beyond it. The motion and its forces are only those within the cell. By the forces that set off that motion, the phonons' mean energy is 91 meV, and so the Huang–Rhys factor is 7.5. That makes the band 0.58 eV wide at half its height in the cold, and 0.60 eV at 300 K. The two states' parabolas cross 7.9 eV up, which is the classical barrier to capture without light. Any error in HSE06's gap passes into these energies. This capture is at the level (0/−1), 0.82 eV above the valence-band top and 5.31 eV below the conduction-band bottom. That isn't among the levels above, since the state at a charge of 0 misses being stable by 0.09 eV where it comes nearest. In that state the hole traps itself. 61% of its orbital is on one N, with 7% on another N nearby. The first N's 2 bonds to Si, of 1.67 Å, lengthen by 0.06 Å, and its bond to Sc, of 2.01 Å, lengthens by 0.06 Å.", "At a charge of +1 at least one starting structure didn't settle, or moved atoms too far out for this cell, and is left out. Where Sc has a partly filled d or f shell, its levels are less sure, since r²SCAN misplaces such a shell.", "At a charge of −3, but for the move of the conduction-band bottom to HSE06's, electrons are bound hardly more deeply than in the perfect crystal, if at all, and may lie on the host. So that charge isn't counted. Whether a charge more negative than −1 is stable isn't known, since that turns on an energy that this method can't give.", "These numbers aren't settled, and are only for information. With the Fermi level at the valence-band top, the formation energy came out at 10.95 eV at a charge of −2, 16.60 eV at −3, 23.57 eV at −4 and 29.28 eV at −5. Counted from the valence-band top, the runs put the level (−1/−3) at 5.94 eV.", "With the Fermi level at the valence-band top, the formation energy is 3.89 eV at a charge of 0. By these runs that charge is never stable.", "N₂ is taken as no richer than at 1000 K and 1 bar, and all else is at 0 K. With the Fermi level less than 1.42 eV below the conduction-band bottom its energy is below zero, so it would form until it had pushed the Fermi level back.", "The supercell's shape and volume were held, and the strain around this Sc reaches its images, so the formation energies may be too high or too low.", "HSE06 often makes so wide a gap too narrow, by a few tenths of an eV or, in the widest, by over 2 eV, so levels may lie further from one edge or both than is given, and one just inside the true gap may be missed. The edges' error also passes into the formation energies of charged states, and of those with a shallow or localised carrier.", "The chemical potentials rest on energies at 0 K in r²SCAN, by our DFT code, of the elements, the host and any competing phases, each relaxed within its symmetry and searched for lower magnetic states in small cells. Those phases were picked from lists of known and predicted crystals by earlier calculations and learned potentials' estimates, so one may have been missed. Unmeasured cells that seem to be only the host with a little of the guest weren't counted."], "on HSE06": ["Our DFT code then relaxed the perfect cell and eight of the defect's structures in HSE06, on the same lattice. The perfect cell's atoms moved by up to 0.01 Å, which gained 0.01 eV, and the defect's structures were given the same moves beforehand. The valence-band top and the gap of 6.13 eV are HSE06's by our DFT code for the crystal's own cell, whose atoms were relaxed likewise, but on a k-mesh and with its symmetry kept. That hardly changed the gap.", "The study in r²SCAN has these doubts. At a charge of −3, but for the move of the conduction-band bottom to HSE06's, electrons are bound hardly more deeply than in the perfect crystal, if at all, and may lie on the host. So that charge isn't counted. Whether a charge more negative than −1 is stable isn't known, since that turns on an energy that this method can't give. The hybrid started only from its structures, so a level beside a charge of −3 isn't settled here either.", "At each structure's end our DFT code searched for a lower electronic state, with the net spin free. The atoms were held in that search, so it can miss a state that is lower only once they have moved. For the states that count it found none more than 0.03 eV lower.", "With r²SCAN, VASP also relaxed the states that are stable or nearly so in a larger supercell, of 168 atoms whose images lie 13.4 Å apart, and corrected them likewise. That changed their energies by +0.09 eV at +1, 0.00 eV at 0, −0.04 eV at −1, −0.07 eV at −2, −0.28 eV at −3 and −0.37 eV at −5. HSE06 wasn't run in that cell, and its energies at those charges are given the same changes. A still larger cell might move a level by up to as much again, either way. Any other charge takes the change of the nearest one that was repeated without a trapped carrier, or of that one's earlier structure where the larger cell chose another. Where its own hole is spread and not trapped, that state takes the change of the one without it.", "As the Fermi level rises through the gap, the defect's charge seems to go from +1 to −1, then −3. (+1/−1) lies 0.89 eV above the valence-band top and 5.24 eV below the conduction-band bottom. It takes more than one electron at once (negative U), and there the charge 0 lies 0.45 eV higher. (−1/−3) isn't settled, and came out 5.82 eV above the valence-band top and 0.31 eV below the conduction-band bottom. It takes more than one electron at once (negative U), and there the charge −2 lies 0.39 eV higher.", "Counting from the valence-band top, the study from r²SCAN's energies, in the same gap, has (+1/−1) at 0.91 eV; (−1/−3) at 5.94 eV. Not all of that study's levels are settled.", "At a charge of −1, it has 4 N at 1.97 to 2.02 Å, where Si had 4 N at 1.74 Å. At a charge of +1, it has 4 N at 2.00 to 2.39 Å, where Si had 4 N at 1.74 Å (of which 1 N is now 4.28 Å away), and lies 1.7 Å off the site, and one N atom has moved 0.9 Å away from the defect's site, and two N have formed a bond of 1.50 Å. At a charge of −3, it has 4 N at 1.98 to 2.05 Å, where Si had 4 N at 1.74 Å, and one Si atom has moved 0.9 Å away from the defect's site.", "At a charge of −5 it can rearrange, but the best such structure that was found misses being stable by 0.24 eV where it comes nearest: it has 4 N at 1.98 to 2.09 Å, where Si had 4 N at 1.74 Å, and lies 0.3 Å off the site, and one Si atom has moved 1.0 Å away from the defect's site.", "The defect's own relaxation in HSE06 gained 0.02 eV at +1, 0.01 eV at 0, 0.01 eV at −1, 0.02 eV at −2, 0.02 eV at −3, 0.02 eV at −4 and 0.02 eV at −5.", "The following capture's numbers are only for information, and aren't settled, since one of its two states isn't counted as stable. At a charge of 0 the defect can capture an electron from the conduction-band bottom, which frees 5.69 eV. The atoms then move, by 1.1 amu^½ Å in mass-weighted distance, and give 0.81 eV to phonons, so the emission peaks at 4.88 eV. Of that relaxation, 0.23 eV is the correction for the cell's size, mostly for the ions' polarisation beyond it. The motion and its forces are only those within the cell. By the forces that set off that motion, the phonons' mean energy is 90 meV, and so the Huang–Rhys factor is 9.0. That makes the band 0.63 eV wide at half its height in the cold, and 0.65 eV at 300 K. The two states' parabolas cross 7.4 eV up, which is the classical barrier to capture without light. Any error in HSE06's gap passes into these energies. This capture is at the level (0/−1), 0.44 eV above the valence-band top and 5.69 eV below the conduction-band bottom. That isn't among the levels above, since the state at a charge of 0 misses being stable by 0.45 eV where it comes nearest. In that state, with one unpaired electron and 62% of the atoms' spin on one N, it has 4 N at 1.94 to 2.07 Å, where Si had 4 N at 1.74 Å.", "At a charge of +1 at least one starting structure didn't settle, or moved atoms too far out for this cell, and is left out. Where Sc has a partly filled d or f shell, its levels are less sure, since its starting structures and spins come from semilocal functionals, and a hybrid too can misplace such a shell.", "HSE06 often makes so wide a gap too narrow, by a few tenths of an eV or, in the widest, by over 2 eV, so levels may lie further from one edge or both than is given, and one just inside the true gap may be missed."], "on DD-RSH-CAM": ["Our DFT code then relaxed the perfect cell and eight of the defect's structures in DD-RSH-CAM, on the same lattice. The perfect cell's atoms moved by up to 0.02 Å, which gained 0.04 eV, and the defect's structures were given the same moves beforehand. The valence-band top and the gap of 7.26 eV are DD-RSH-CAM's by our DFT code for the crystal's own cell, whose atoms were relaxed likewise, but on a k-mesh and with its symmetry kept. That widened the gap by 0.02 eV. DD-RSH-CAM's share of exact exchange falls from 100% at short range to 25% at long range, which is the inverse of the crystal's electronic permittivity, and is half way between at 0.3 Å.", "The study in r²SCAN has these doubts. At a charge of −3, but for the move of the conduction-band bottom to HSE06's, electrons are bound hardly more deeply than in the perfect crystal, if at all, and may lie on the host. So that charge isn't counted. Whether a charge more negative than −1 is stable isn't known, since that turns on an energy that this method can't give. The hybrid started only from its structures, so a level beside a charge of −3 isn't settled here either.", "At each structure's end our DFT code searched for a lower electronic state, with the net spin free. The atoms were held in that search, so it can miss a state that is lower only once they have moved. For the states that count it found none more than 0.03 eV lower.", "With r²SCAN, VASP also relaxed the states that are stable or nearly so in a larger supercell, of 168 atoms whose images lie 13.4 Å apart, and corrected them likewise. That changed their energies by +0.09 eV at +1, 0.00 eV at 0, −0.04 eV at −1, −0.07 eV at −2, −0.28 eV at −3 and −0.37 eV at −5. DD-RSH-CAM wasn't run in that cell, and its energies at those charges are given the same changes. A still larger cell might move a level by up to as much again, either way. Any other charge takes the change of the nearest one that was repeated without a trapped carrier, or of that one's earlier structure where the larger cell chose another. Where its own hole is spread and not trapped, that state takes the change of the one without it.", "As the Fermi level rises through the gap, the defect's charge seems to go from +1 to −1, then −3, then −5. (+1/−1) lies 1.49 eV above the valence-band top and 5.77 eV below the conduction-band bottom. It takes more than one electron at once (negative U), and there the charge 0 lies 0.32 eV higher. (−1/−3) isn't settled, and came out 6.55 eV above the valence-band top and 0.71 eV below the conduction-band bottom. It takes more than one electron at once (negative U), and there the charge −2 lies 0.46 eV higher. (−3/−5) isn't settled, and came out 7.02 eV above the valence-band top and 0.24 eV below the conduction-band bottom. It takes more than one electron at once (negative U), and there the charge −4 lies 0.83 eV higher.", "Counting from the valence-band top, the study from r²SCAN's energies, in HSE06's gap of 6.1 eV, has (+1/−1) at 0.91 eV; (−1/−3) at 5.94 eV. That puts (+1/−1) 5.23 eV and (−1/−3) 0.19 eV below HSE06's conduction-band bottom. Not all of that study's levels are settled.", "At a charge of −1, it has 4 N at 1.98 to 2.02 Å, where Si had 4 N at 1.74 Å. At a charge of +1, it has 4 N at 2.00 to 2.40 Å, where Si had 4 N at 1.74 Å (of which 1 N is now 4.27 Å away), and lies 1.6 Å off the site, and one N atom has moved 0.9 Å away from the defect's site, and two N have formed a bond of 1.49 Å. At a charge of −3, it has 4 N at 1.98 to 2.05 Å, where Si had 4 N at 1.74 Å, and one Si atom has moved 0.9 Å away from the defect's site. At a charge of −5, it has 4 N at 1.99 to 2.10 Å, where Si had 4 N at 1.74 Å, and lies 0.3 Å off the site, and one Si atom has moved 1.0 Å away from the defect's site.", "The defect's own relaxation in DD-RSH-CAM gained 0.03 eV at +1, 0.03 eV at 0, 0.02 eV at −1, 0.02 eV at −2, 0.04 eV at −3, 0.03 eV at −4 and 0.05 eV at −5.", "The following capture's numbers are only for information, and aren't settled, since one of its two states isn't counted as stable. At a charge of 0 the defect can capture an electron from the conduction-band bottom, which frees 6.09 eV. The atoms then move, by 1.1 amu^½ Å in mass-weighted distance, and give 0.93 eV to phonons, so the emission peaks at 5.16 eV. Of that relaxation, 0.23 eV is the correction for the cell's size, mostly for the ions' polarisation beyond it. The motion and its forces are only those within the cell. By the forces that set off that motion, the phonons' mean energy is 89 meV, and so the Huang–Rhys factor is 10. That makes the band 0.68 eV wide at half its height in the cold, and 0.70 eV at 300 K. The two states' parabolas cross 7.2 eV up, which is the classical barrier to capture without light. Any error in DD-RSH-CAM's gap passes into these energies. This capture is at the level (0/−1), 1.17 eV above the valence-band top and 6.09 eV below the conduction-band bottom. That isn't among the levels above, since the state at a charge of 0 misses being stable by 0.32 eV where it comes nearest. In that state, with one unpaired electron and 70% of the atoms' spin on one N, it has 4 N at 1.95 to 2.07 Å, where Si had 4 N at 1.74 Å.", "At a charge of +1 at least one starting structure didn't settle, or moved atoms too far out for this cell, and is left out. Where Sc has a partly filled d or f shell, its levels are less sure, since its starting structures and spins come from semilocal functionals, and a hybrid too can misplace such a shell. That near the conduction-band bottom, and at so high a charge, (−3/−5) may not lie in the gap at all, given the error of the correction for the cell's size. At a charge of −5 the correction for the cell's size is 4.8 eV. It takes the charge as a point, and hasn't been tested here at so high a charge, so what rests on that state is less sure than usual."]}, "run_times": ["HSE06 single point, with a search for lower states, in our DFT code, 2 runs (84 atoms): 105 to 182 s each on 8 vCPUs (AMD EPYC, Intel Xeon).", "HSE06 relaxation, with a search for lower states, in our DFT code, 9 runs (84 atoms): 106 to 671 s each on 8 vCPUs (AMD EPYC, Intel Xeon).", "HSE06 band edges of the host in our DFT code (28 atoms): 16 s on 16 vCPUs (AMD EPYC).", "HSE06 relaxation of the host's own cell in our DFT code (28 atoms): 45 s on 8 vCPUs (AMD EPYC).", "HSE06 band edges of the host in our DFT code (28 atoms): 135 s on 8 vCPUs (Intel Xeon).", "DD-RSH-CAM single point, with a search for lower states, in our DFT code, 2 runs (84 atoms): 119 to 237 s each on 8 vCPUs (AMD EPYC, Intel Xeon).", "DD-RSH-CAM relaxation, with a search for lower states, in our DFT code, 9 runs (84 atoms): 117 to 1,493 s each on 8 vCPUs (AMD EPYC, Intel Xeon).", "DD-RSH-CAM band edges of the host in our DFT code (28 atoms): 34 s on 16 vCPUs (AMD EPYC).", "DD-RSH-CAM relaxation of the host's own cell in our DFT code (28 atoms): 90 s on 8 vCPUs (AMD EPYC).", "DD-RSH-CAM band edges of the host in our DFT code (28 atoms): 92 s on 8 vCPUs (AMD EPYC).", "HSE06 single point of a reference in our DFT code, 2 runs (2 atoms): 13 to 32 s each on 8 vCPUs (AMD EPYC).", "r²SCAN single point, with a search for lower states, in our DFT code, 4 runs (84 atoms): 33 to 103 s each on 8 vCPUs (AMD EPYC, Intel Xeon).", "r²SCAN single point of a reference in our DFT code, 2 runs (2 atoms): 3 to 8 s each on 8 vCPUs (AMD EPYC)."]}